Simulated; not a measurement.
{"step": "O–H → H on another O, sought towards the channel's middle, in a cell of charge +1", "site": "one of the stack's own O atoms", "place": "1.3 Å into the amorphous InGaZnO₄ from interface 2, amorphous InGaZnO₄ over amorphous SiO₂", "stack": "amorphous SiO₂ on amorphous InGaZnO₄ (model 2)", "series": ["a proton's hop in amorphous InGaZnO₄, towards the channel's middle, in a stack of amorphous SiO₂ on amorphous InGaZnO₄ (model 2), by its depth at interface 2, amorphous InGaZnO₄ over amorphous SiO₂"], "model": "The clean cell has 245 atoms and is 11.0 × 11.0 Å in the plane. It repeats 14 Å of amorphous InGaZnO₄ and 13 Å of amorphous SiO₂, with no vacuum. The periodic stack has 14 Å of amorphous InGaZnO₄ and 13 Å of amorphous SiO₂, with two abrupt interfaces and no hydrogen. Both glasses were melted and quenched together, with walls to keep their cations from mixing, on the learned potential NEP89, and then annealed on the learned potential PET-MAD, while a restraint kept the layers from polarising along the normal. This one was chosen from 8 that r²SCAN relaxed, by their energies, gaps, built-in fields and odd coordinations. r²SCAN aged it by keeping whichever of 280 local disturbances lowered it, and relaxed its atoms and its period at a fixed area. It is one model of many possible local structures.", "method": "Plane-wave PAW DFT in our DFT code, with waves that fade out about a cutoff of 510 eV and end at 561, the one k-point (¼, ¼, ¼) and 0.01 eV of Gaussian smearing. A model of springs sketched routes for this step, with its possible partners and the sides from which they meet. PET-MAD and another learned potential followed those, and proposed 2 routes. The meta-GGA r²SCAN took a single point at each one's top, and relaxed the ends of each, with all atoms free in a fixed lattice. It ran a climbing-image nudged elastic band of five inner images on 1 of them. The screened hybrid HSE06 then relaxed that route's ends and band again. The values in the double range-separated hybrid HISS are single points on HSE06's structures. A charge's periodic images are removed by this study's own solution of Komsa and Pasquarello's model for layered dielectrics. A band edge is the bulk's in the same functional, lined up by the potential in its layer. Every functional's start, top and end were solved with a search for lower electronic states. This is one step at one site of one model, and another mechanism can be lower. The energies have no vibrations, tunnelling or temperature.", "known_errors": "Against 10 measured activation energies of H₂'s reaction with dangling bonds and of the H's loss, with zero-point terms, HSE06 was 0.35 eV off on average (16% of their size). That missed our marks, but beat predicting no change between like cases. The others' mean misses were: HISS 0.36 eV (17%), r²SCAN 0.39 eV (18%). At the Si and Ge of a channel, its barriers counted from H₂ in the gas were on average 0.33 eV too low (21%), and its energies to free an H atom 0.48 eV too high (18%). Some of the measured barriers count from H₂ dissolved in the oxide, which could move that first error by 0.1 eV (6%) either way. Those are all in Si, SiGe, SiC or SiO₂, and no other material's, passivant's or step's energy was checked. In 162 cases drawn at random, a wider search from another seed found a top over 0.1 eV lower in r²SCAN for 11, by up to 1.05 eV (65% of its barrier). In 124 cases, VASP's r²SCAN barrier on the same structures differed by 0.01 eV on average (0.9%).", "notes": ["The two paths differ in whether In35–O225 and Zn53–O139 change, so some of the functionals' spread may come from that."], "conventions": "The reaction energy is the end's less the start's. Each is this route's own local minimum, with the reactants or the products side by side, and their lowest form can lie well under it. Atoms keep their numbers in the clean stack, but for added ones and the site's own H, which follow those, and z runs across the layers. Each near atom is given in one periodic image, so a bond may cross the cell's edge. An IAO charge is an atom's charge in our DFT code's intrinsic atomic orbitals. This thin cell's gap is wider than the bulk's, so it can hold a carrier on atoms that it would leave in a thick layer.", "bonds_in_HSE06": {"broken": ["In35–O225", "Zn51–O225", "Zn53–O139", "O227–H246"], "formed": ["In37–O139", "O225–H246"]}, "barrier_eV": {"HSE06": 1.36, "HISS": 1.47, "r²SCAN": 1.29}, "reverse_barrier_eV": {"HSE06": 0.33, "HISS": 0.41, "r²SCAN": 0.28}, "reaction_energy_eV": {"HSE06": 1.03, "HISS": 1.07, "r²SCAN": 1.01}, "agreement_of_the_functionals": {"spread_of_the_barrier": "0.18 eV, or 13% of HSE06's barrier", "all_give_the_reaction_energy_one_sign": true}, "paths": {"HSE06": {"distance_along_it_angstrom": [0.0, 0.73, 1.31, 2.0, 2.67, 3.28, 3.87], "uncorrected_energy_eV": [0.0, 0.05, 0.19, 0.65, 1.38, 1.09, 1.05], "lengths_angstrom": {"In35–O225": [2.17, 2.2, 2.25, 2.42, 2.48, 2.59, 2.48], "In37–O139": [2.73, 2.66, 2.55, 2.51, 2.48, 2.42, 2.38], "Zn51–O225": [2.1, 2.08, 2.05, 2.04, 2.25, 2.3, 2.44], "Zn53–O139": [2.29, 2.38, 2.56, 2.71, 2.85, 2.95, 2.97], "O225–H246": [3.21, 2.81, 2.48, 1.93, 1.2, 0.98, 0.98], "O227–H246": [0.96, 0.96, 0.97, 0.98, 1.29, 1.91, 2.15]}}, "r²SCAN": {"distance_along_it_angstrom": [0.0, 0.61, 1.28, 1.93, 2.57, 3.19, 3.72], "uncorrected_energy_eV": [0.0, 0.04, 0.19, 0.62, 1.31, 1.05, 1.02], "lengths_angstrom": {"In37–O139": [2.66, 2.61, 2.51, 2.47, 2.44, 2.39, 2.35], "Zn51–O225": [2.09, 2.07, 2.05, 2.05, 2.25, 2.3, 2.4], "O225–H246": [3.2, 2.84, 2.45, 1.91, 1.2, 0.99, 0.98], "O227–H246": [0.97, 0.96, 0.97, 0.98, 1.31, 1.91, 2.13]}}}, "hydrogen's_vibrations_in_r²SCAN": {"moving_atoms_with_all_others_held": ["H246"], "harmonic_modes_per_cm": {"start": [693, 883, 3573], "top": ["1071i", 1144, 1644], "end": [720, 1082, 3322]}, "zero_point_energy_to_add_eV": {"barrier": {"H": -0.146, "D": -0.104}, "reverse_barrier": {"H": -0.145, "D": -0.102}, "reaction_energy": {"H": -0.002, "D": -0.001}}}, "rates": {"about": "Estimates as (kT/h) exp(−barrier/kT), with any zero-point term above, and with no entropy or tunnelling. They are for atoms that already lie as at that end, so the supply of a reactant isn't in them. A barrier under 0.15 eV has none, nor has a path with no top between its ends, or an end that is held or that lies over a dip. The isotope ratio is from the harmonic partition functions of the modes above. An error of 0.1 eV is a factor of 18 at 125 °C, and of 6 at 400 °C.", "forward at 125 °C": {"log10_per_second": {"HSE06": -2.4, "HISS": -3.8, "r²SCAN": -1.6}, "spread_in_decades": 2.2, "rate_over_that_with_D_for_every_moving_H": 3.9}, "forward at 400 °C": {"log10_per_second": {"HSE06": 4.1, "HISS": 3.2, "r²SCAN": 4.6}, "spread_in_decades": 1.4, "rate_over_that_with_D_for_every_moving_H": 2.5}, "reverse at 125 °C": {"log10_per_second": {"HSE06": 10.6, "HISS": 9.6}, "spread_in_decades": 1.0, "rate_over_that_with_D_for_every_moving_H": 3.8}, "reverse at 400 °C": {"log10_per_second": {"HSE06": 11.8, "HISS": 11.2}, "spread_in_decades": 0.6, "rate_over_that_with_D_for_every_moving_H": 2.4}}, "electrons_in_HSE06": {"gap of amorphous InGaZnO₄, eV": 2.62, "start": {"iao_charges": {"H246": 0.36, "O225": -0.87, "O227": -0.83}}, "top": {"iao_charges": {"H246": 0.35, "O225": -0.84, "O227": -0.98}}, "end": {"iao_charges": {"H246": 0.37, "O225": -0.77, "O227": -1.01}}}, "ends_in_HSE06": {"start": [{"atom": "H246", "bonds_angstrom": {"O227": 0.964}}, {"atom": "O225", "bonds_angstrom": {"Ga2": 1.992, "Zn51": 2.104, "In21": 2.168, "In35": 2.173}, "bond_angles_degrees": [95.1, 98.4, 107.0, 116.1, 119.4, 121.2]}, {"atom": "O227", "bonds_angstrom": {"H246": 0.964, "Zn53": 2.057, "In22": 2.236, "In35": 2.269}, "bond_angles_degrees": [95.1, 96.0, 103.8, 108.0, 114.3, 132.0]}], "end": [{"atom": "H246", "bonds_angstrom": {"O225": 0.978}}, {"atom": "O225", "bonds_angstrom": {"H246": 0.978, "Ga2": 2.102, "In21": 2.267}, "bond_angles_degrees": [86.5, 86.5, 96.5]}, {"atom": "O227", "bonds_angstrom": {"Zn53": 1.899, "In35": 2.073, "In22": 2.154}, "bond_angles_degrees": [102.4, 113.0, 127.4]}]}, "near_atoms_in_HSE06_angstrom": {"start": {"H246": [0.79, 0.0, -1.73], "O225": [-0.95, 0.09, 0.96], "O227": [1.39, 0.31, -1.03], "In35": [-0.07, 1.77, -0.09], "Ga2": [0.07, -1.59, 1.27], "O68": [0.53, -2.24, -0.52], "Zn53": [2.38, -1.33, -0.28], "O217": [-1.74, -0.82, -1.76], "O73": [1.7, -0.98, 1.84], "In21": [-2.7, -0.89, 0.13], "O94": [-1.69, 1.74, -1.54], "In31": [-0.32, -2.18, -2.54], "Zn51": [-1.58, 1.11, 2.69], "Si141": [-1.72, 0.54, -2.64], "O231": [-1.69, -2.47, 1.17], "O198": [-0.25, 0.48, -3.33], "O69": [-2.09, 2.63, 1.29], "O209": [1.22, 2.92, -1.44], "In22": [2.63, 1.59, -2.39], "O133": [-1.84, -0.81, 3.67], "O81": [3.98, 1.65, -0.66], "O92": [3.83, -0.42, -2.54], "O139": [3.33, -3.4, -0.45], "In37": [5.45, -2.22, 0.81]}, "top, those over 0.1 Å from the start": {"H246": [0.0, 0.0, 0.0], "O225": [-0.87, -0.06, 0.82], "O227": [0.99, 0.41, -0.72], "In35": [-0.19, 2.09, -0.21], "Ga2": [0.04, -1.79, 1.41], "O68": [0.58, -2.28, -0.43], "Zn53": [2.18, -0.99, -0.04], "O73": [1.63, -1.04, 1.97], "In21": [-2.75, -1.03, 0.09], "O94": [-1.79, 1.86, -1.61], "In31": [-0.22, -1.98, -2.44], "O231": [-1.73, -2.57, 1.17], "O209": [1.2, 3.05, -1.51], "In22": [2.43, 1.49, -2.3], "O92": [3.72, -0.41, -2.54], "O139": [3.49, -3.49, -0.4], "In37": [5.34, -2.29, 0.73]}, "end, those over 0.1 Å from the start": {"H246": [-0.6, -0.25, -0.08], "O225": [-0.98, -0.06, 0.8], "O227": [1.22, 0.44, -1.0], "In35": [0.02, 1.95, -0.24], "Ga2": [0.03, -1.79, 1.45], "O68": [0.55, -2.22, -0.4], "Zn53": [2.13, -0.91, -0.02], "O217": [-1.76, -0.7, -1.68], "O73": [1.54, -0.93, 2.0], "In21": [-2.86, -1.11, 0.08], "O94": [-1.66, 1.9, -1.58], "In31": [-0.16, -1.92, -2.44], "Zn51": [-1.64, 1.19, 2.79], "Si141": [-1.74, 0.63, -2.61], "O231": [-1.75, -2.56, 1.19], "O209": [1.3, 3.1, -1.51], "In22": [2.5, 1.5, -2.37], "O139": [3.53, -3.5, -0.4], "In37": [5.27, -2.32, 0.73]}}, "run_times": ["r²SCAN relaxation in our DFT code (245 atoms): 64 s on 16 vCPUs (AMD EPYC).", "r²SCAN single point with a search for lower states in our DFT code, 4 runs (245 to 246 atoms): 119 to 239 s each on 16 vCPUs (AMD EPYC, Intel Xeon).", "sketches of the reaction's routes from a model of springs, 2 runs: 5 s each on 2 vCPUs (AMD EPYC).", "searches for saddles and their ends with a learned potential, and not DFT (246 atoms): 14 s on one shared H100.", "r²SCAN single point in our DFT code, 2 runs (246 atoms): 44 to 49 s each on 16 vCPUs (AMD EPYC).", "r²SCAN relaxation of a reaction's end in our DFT code, 4 runs (246 atoms): 94 to 164 s each on 16 vCPUs (AMD EPYC).", "search of the reaction's routes with the learned potential PET-MAD, 2 runs (246 atoms): 1,201 to 1,221 s each on 16 vCPUs (AMD EPYC).", "r²SCAN elastic band in our DFT code (246 atoms): 745 s on 16 vCPUs (AMD EPYC).", "HSE06 relaxation in our DFT code (245 atoms): 499 s on 16 vCPUs (AMD EPYC).", "HSE06 single point with a search for lower states in our DFT code, 4 runs (245 to 246 atoms): 34 to 40 s each on one H200.", "HSE06 relaxation of a reaction's end in our DFT code, 2 runs (246 atoms): 23 to 25 s each on one H200.", "HSE06 elastic band in our DFT code (246 atoms): 80 s on one H200.", "HISS single point with a search for lower states in our DFT code, 4 runs (245 to 246 atoms): 49 to 61 s each on one H200.", "r²SCAN displacements of hydrogen in our DFT code, 3 runs (246 atoms): 183 to 211 s each on 16 vCPUs (AMD EPYC)."]}